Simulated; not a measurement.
{"formula": "CaLaON", "space_group": "P4/mmm", "property": "elastic stiffness", "method": {"name": "r²SCAN, from the stresses under strains of about 1% with the atoms relaxed, at 0 K", "program": "dft", "known_error": "In our tests of r²SCAN on semiconductors and insulators without moments, the bulk modulus was typically 6% from the measured one (167 crystals), and the shear modulus 4%, mostly too high (57). The strained cells have tetrahedra with Blöchl's correction."}, "notes": ["The constants are the independent ones, in Voigt's notation, with x along a and y in the plane of a and b.", "The first three moduli are a polycrystal's, as Hill's means of Reuss's and Voigt's bounds, and they give the sound speeds and the Debye temperature. The hydrostatic bulk modulus is a single crystal's, in the limit of zero pressure. The minimum conductivity is Cahill's estimate of what vibrations alone would carry in the same solid fully disordered, at high temperature, and isn't the crystal's.", "An elastically stable crystal can still have unstable vibrations."], "caution": "The crystal's structure or ground state is in some doubt; see the notes after the results.", "structure": {"cell": {"a": 3.635, "c": 5.031}, "sites": [["Ca", "1a", 0, 0, 0], ["La", "1d", 0.5, 0.5, 0.5], ["O", "1c", 0.5, 0.5, 0], ["N", "1b", 0, 0, 0.5]], "relaxed_in": "r²SCAN", "starting_structure": "a calculated one from the Open Quantum Materials Database"}, "values": {"bulk_modulus_GPa": 121, "shear_modulus_GPa": 72.2, "young_modulus_GPa": 181, "poisson_ratio": 0.25, "elastically_stable": true, "elastic_constants_GPa": {"C11": 213, "C12": 74.0, "C13": 71.2, "C33": 234, "C44": 75.3, "C66": 63.5}, "density_g_per_cm3": 5.22, "hydrostatic_bulk_modulus_GPa": 121, "bulk_modulus_bounds_GPa": [121, 121], "shear_modulus_bounds_GPa": [72.0, 72.4], "universal_anisotropy_index": 0.03, "bulk_over_shear_modulus": 1.68, "young_moduli_along_x_y_z_GPa": [177, 177, 199], "linear_compressibilities_along_x_y_z_per_TPa": [2.86, 2.86, 2.54], "longitudinal_sound_speed_km_per_s": 6.46, "transverse_sound_speed_km_per_s": 3.72, "mean_sound_speed_km_per_s": 4.13, "debye_temperature_K": 482, "minimum_lattice_thermal_conductivity_W_per_m_K": 1.2}, "ground_state": {"method": "r²SCAN", "program": "dft", "energy_above_hull_meV_per_atom": 71, "magnetic_order": "none"}, "notes_on_the_results": {"notes": ["The remaining notes are on the crystal's structure and ground state.", "In r²SCAN, a gap as narrow as this crystal's is often half the real one, or less."]}, "run_times": {"this_property": ["r²SCAN relaxation in a fixed cell for the elastic constants, 4 runs (4 atoms, 6,000 k-points, 1 step): 13 to 20 s each on 16 vCPUs (AMD EPYC), summing to 66 s."]}}